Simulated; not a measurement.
{"subject": "A step of wet etching: the Ge–H bond of Ge(GeH₃)(SiH₃)₂–H, attacked in water by peracetic acid, as an oxidant, with 3 further water molecules", "context": "The cluster is a free molecule that stands for one site of SiGe, with no lattice to hold it. The etchant is met in mixtures of HF, H₂O₂ and acetic acid. Clusters and etchants are crossed systematically, so this needn't be a workable etch, and one step's rate isn't a film's etch rate.", "cluster_smiles": "[SiH3][Ge:1]([SiH3])([GeH3])[H:2]", "etchant_smiles": "[OH:3][O:4]C(C)=O", "numbered_atoms": "1 is the centre, 2 leaves it, and 3 or an atom like it attacks, and parts from 4. Protons on N, O, S and halogens are free to move, so the names are of the starting forms.", "total_charge": 0, "method": {"search": "A learned potential (OrbMol-v2), with a correction for the solvent that we fitted to DFT, searched at random for the complexes, intermediates and saddles, with protons passing directly or by way of the other molecules. It kept only paths on which the named etchant breaks the named bond, though a water may bind the centre too, and which leave the cluster's other bonds whole. So an attack by another of the molecules, on another bond or on a capping group may be faster. Most of that search ran on a quicker network that we taught to copy the potential, which then refined the lowest. All structures are closed shells, so no path by way of radicals, or of the solid's own electrons and holes, was searched.", "structures_and_vibrations": "B3LYP-D4 in PySCF, in a C-PCM continuum of water with SMD's radii (but at least 2 Å for metals), then converged the lowest candidates, followed each saddle downhill to both its ends by relaxations in short steps, and gave the vibrations, by differences of its forces. Its basis is def2-SVP on H to F, and def2-TZVP on heavier atoms without the main groups' f functions, with diffuse functions on N, chalcogens and halogens. Every structure, vibration and energy here is from DFT or beyond. ", "energies": "Final energies are single points by PySCF, in the def2-TZVPD basis with density fitting, in SMD's continuum of water at 25 °C, with SMD18's radii for Br and I and at least 2 Å for each metal. Elements past Kr have def2's scalar-relativistic core potentials, and there is no other relativity, no spin–orbit coupling and no counterpoise correction. The second continuum is C-PCM, with 1.2 times the van der Waals radii (1.32 Å for H, and at least 2.4 Å for metals) and no surface tensions. The values in a vacuum are on the same structures. There most ions with two or more negative charges don't bind their last electrons, which only the basis holds in. CCSD(T) is a composite estimate of its basis limit in a vacuum, with ωB97M-V's solvation energy added: Hartree–Fock in quadruple zeta, MP2's correlation extrapolated from triple and quadruple zeta (both by PySCF), and Psi4's DLPNO-CCSD(T) less its local MP2 in triple zeta, with its normal cut-offs, but for a tight one on pairs and looser ones on triples. The bases are jun-cc-pV(n+d)Z for H, B to F and Al to Cl, cc-pwCVnZ for the d block, and aug-cc-pwCVnZ less its highest diffuse shell for the heavier p block, with core potentials from Cu on. The d block's outer cores and the heavier p block's d shells are correlated, and other cores are frozen. On 14 small reactions of ours, the local approximation was 0.014 eV (0.6% of their mean size) from canonical CCSD(T) on average, and at most 0.04 eV (3%), and bound every complex a little too weakly.", "charges_and_bond_orders": "Charges, Wiberg's bond orders (both in intrinsic atomic orbitals) and frontier levels are ωB97M-V's in SMD. Atoms are numbered by their lines in that point's own structure, and angles are in degrees.", "free_energies": "A free energy adds to each method's energy the zero-point and thermal terms of a rigid rotor and harmonic oscillator, with Grimme's free-rotor entropy for soft modes, at 1 mol/L. Each state is the lowest arrangement that was found for it, with no symmetry number or entropy of conformers, so values are for one bond. Changes of conformer and of hydrogen bonds, the moves of protons away from an intermediate's centre or within the reactants' and products' complexes, and a metal's uptake of water are all taken to be fast.", "barriers_and_rates": "The barrier is the largest rise in free energy along the path, from the separate reactants, their complex, or any intermediate that is reached before that rise's top. B3LYP-D4, with estimated thermal terms, judges which minima off the path are so reached. But where such a minimum seemed deep enough to raise the barrier, and its way in lay within about 30 kJ/mol of that top, ωB97M-V at 25 °C settles it for all methods. Every method's barrier is along the path that is lowest by ωB97M-V, which needn't be its own lowest. Rates are Eyring's, with no tunnelling or recrossing. The continuum is that of pure water at 25 °C at every temperature, which is a rough stand-in for a hot or concentrated bath, and its own entropy is counted in the energy. Bringing molecules together costs a gas's entropy here, so a barrier from the separate reactants probably grows too fast with temperature, by roughly 15 kJ/mol in 100 K, and these rates give no reliable activation energy."}, "known_errors": "These calculations missed their check against measurements, in every method. On 31 measured rates of molecules in water, ωB97M-V's barriers are 13 kJ/mol (17%) off on average, which is over a hundredfold in rate. It orders 49 of 53 clearly different pairs of molecules' rates rightly, but its differences are about as far off as the measured ones are large. Against 19 etch rates of Si, Ge and their compounds, each taken as one site's barrier, it's 27 kJ/mol (30%) off, and orders only 16 of 21 clear pairs rightly, so it doesn't predict selectivities. Its 22 activation energies are 30 kJ/mol (51%) too low on average. No molecule tested an oxidation, fluoride's attack on Si, or any bond of Si or Ge but Si–O, and nothing tested HfO₂, ZrO₂, a low-k film or any III–V compound but AlN. For bonds of Ge, ωB97M-V rightly makes SiGe slower than Si in TMAH, but with a barrier 40 kJ/mol (46%) too high. That of Ge in H₂O₂ is 57 (83%) too high, which wrongly makes it slower than Si there, though it really etches far faster. In our oxidations by peroxides, ωB97M-V is on average 14 kJ/mol (about 12% of the barrier) above CCSD(T) at 100 highest saddles whose O–O is over 1.7 Å, by up to 49, but on average level with it at 292 shorter ones. So a barrier with a long O–O is probably too high, and its choice between two mechanisms with unlike O–O lengths is unreliable. The products' complex is the lowest oxidised form that was found, which may lie further steps beyond the last saddle. In our own tests, three new searches in place of the one, with an earlier and less thorough way of following them up, moved 102 barriers by 4 kJ/mol (6%) on average, 13 of them by over 10, and by at most 26. Converging and vibrating the structures again in a triple-zeta basis on every atom moved 21 smaller cases' barriers by 1.2 kJ/mol (1.4%) on average, and by at most 4. The forces leave out the grid's response. Adding it, on a finer grid, moved 34 structures' free energies by 0.3 kJ/mol on average (0.4% of a typical barrier), and by at most 3.", "separate_reactants": {"about": "The zero of every level is the cluster alone at 1 mol/L, and the etchant together with its waters at 1 mol/L, each in the continuum.", "cluster": {"centre": "Ge2", "centre's_charge": -0.08, "centre's_neighbours": [{"atoms": "Ge2–H8", "group": "H, which leaves", "length_ang": 1.547, "bond_order": 0.96, "charge": -0.06}, {"atoms": "Ge2–Si1", "group": "SiH₃", "length_ang": 2.39, "bond_order": 0.99, "charge": 0.45, "angle_from_the_leaving_atom": 109}, {"atoms": "Ge2–Si3", "group": "SiH₃", "length_ang": 2.39, "bond_order": 0.99, "charge": 0.45, "angle_from_the_leaving_atom": 109}, {"atoms": "Ge2–Ge4", "group": "GeH₃", "length_ang": 2.44, "bond_order": 0.99, "charge": 0.29, "angle_from_the_leaving_atom": 109}], "highest_filled_eV": -9.432, "lowest_empty_eV": 1.057}, "etchant_with_its_waters": {"molecules": "C₂H₄O₃ + 3 H₂O", "highest_filled_eV": -11.032}}, "mechanism": "oxidation in one step", "lowest_path_found": [{"point": "the reactants' complex", "molecules": "C₂H₄O₃ + Ge₂Si₂H₁₀ + 3 H₂O", "free_energy_at_25_C_kJ_per_mol": {"ωB97M-V": 20.1, "PBE0-D3(BJ)": 19.3, "r²SCAN-D4": 21.9, "LC-ωPBE-D3(BJ)": 17.8, "ωB97M-V in C-PCM": 36.6}, "energy_without_thermal_terms_by_ωB97M-V_kJ_per_mol": -34.9, "centre": "Ge2", "centre's_charge": -0.08, "centre's_neighbours": [{"atoms": "Ge2–H5", "group": "H, which leaves", "length_ang": 1.541, "bond_order": 0.96, "charge": -0.06}, {"atoms": "Ge2–Si1", "group": "SiH₃", "length_ang": 2.389, "bond_order": 0.99, "charge": 0.45, "angle_from_the_leaving_atom": 108}, {"atoms": "Ge2–Si3", "group": "SiH₃", "length_ang": 2.389, "bond_order": 1.0, "charge": 0.44, "angle_from_the_leaving_atom": 110}, {"atoms": "Ge2–Ge4", "group": "GeH₃", "length_ang": 2.442, "bond_order": 0.99, "charge": 0.29, "angle_from_the_leaving_atom": 108}]}, {"point": "saddle 1", "what": "Between the two ends of its descents, Ge2–O6 forms, H5–O10 forms, Ge2–H5 breaks and O6–O7 breaks.", "unstable_mode_per_cm": "787i", "that_mode_mostly_changes": ["Ge2–H5", "O6–O7", "Ge2–O6"], "free_energy_at_25_C_kJ_per_mol": {"ωB97M-V": 119.6, "PBE0-D3(BJ)": 90.7, "r²SCAN-D4": 58.6, "LC-ωPBE-D3(BJ)": 137.3, "ωB97M-V in C-PCM": 136.4}, "energy_without_thermal_terms_by_ωB97M-V_kJ_per_mol": 75.4, "centre": "Ge2", "centre's_charge": -0.04, "centre's_neighbours": [{"atoms": "Ge2–H5", "group": "H, which leaves", "length_ang": 1.638, "bond_order": 0.68, "charge": 0.03}, {"atoms": "Ge2–Si1", "group": "SiH₃", "length_ang": 2.394, "bond_order": 0.98, "charge": 0.47, "angle_from_the_leaving_atom": 103}, {"atoms": "Ge2–Si3", "group": "SiH₃", "length_ang": 2.391, "bond_order": 0.99, "charge": 0.46, "angle_from_the_leaving_atom": 104}, {"atoms": "Ge2–Ge4", "group": "GeH₃", "length_ang": 2.441, "bond_order": 0.98, "charge": 0.3, "angle_from_the_leaving_atom": 108}, {"atoms": "Ge2–O6", "group": "OH(O)", "length_ang": 2.997, "bond_order": 0.11, "charge": -0.43, "hydrogen_bonds_accepted": 0, "angle_from_the_leaving_atom": 10}], "other_changing_bonds": [{"atoms": "O6–O7", "length_ang": 1.721, "bond_order": 0.65}]}, {"point": "the products' complex", "molecules": "Ge₂Si₂H₁₀O + C₂H₄O₂ + 3 H₂O", "free_energy_at_25_C_kJ_per_mol": {"ωB97M-V": -331.6, "PBE0-D3(BJ)": -331.4, "r²SCAN-D4": -326.1, "LC-ωPBE-D3(BJ)": -334.4, "ωB97M-V in C-PCM": -322.5}, "energy_without_thermal_terms_by_ωB97M-V_kJ_per_mol": -391.3, "centre": "Ge2", "centre's_charge": 0.34, "centre's_neighbours": [{"atoms": "Ge2–H5", "group": "H(O), which leaves", "length_ang": 2.886, "bond_order": 0, "charge": 0.38}, {"atoms": "Ge2–Si1", "group": "SiH₃", "length_ang": 2.401, "bond_order": 0.97, "charge": 0.44}, {"atoms": "Ge2–Si3", "group": "SiH₃", "length_ang": 2.402, "bond_order": 0.96, "charge": 0.43}, {"atoms": "Ge2–Ge4", "group": "GeH₃", "length_ang": 2.442, "bond_order": 0.97, "charge": 0.29}, {"atoms": "Ge2–O6", "group": "OH", "length_ang": 1.865, "bond_order": 0.69, "charge": -0.79, "hydrogen_bonds_accepted": 1}]}], "barrier": {"at_25_C_kJ_per_mol": {"ωB97M-V": 119.6, "PBE0-D3(BJ)": 90.7, "r²SCAN-D4": 58.6, "LC-ωPBE-D3(BJ)": 137.3, "ωB97M-V in C-PCM": 136.4}, "range_over_the_methods_kJ_per_mol": 78.7, "that_range_as_percent_of_ωB97M-V's_barrier": 66, "by_ωB97M-V_it_runs": "from the separate reactants to saddle 1", "its_parts_by_ωB97M-V_kJ_per_mol": {"energy_in_a_vacuum": 95.5, "the_continuum": -20.1, "zero_point_energy": -5.3, "thermal_enthalpy": 3.8, "minus_T_times_entropy": 45.6}, "the_same_rise_by_the_structures'_B3LYP-D4_kJ_per_mol": 82.5}, "rates": [{"celsius": 25, "barrier_by_ωB97M-V_kJ_per_mol": 119.6, "log10_of_the_rate_per_second_with_1_mol_per_L_of_etchant": {"ωB97M-V": -8.2, "PBE0-D3(BJ)": -3.1, "r²SCAN-D4": 2.5, "LC-ωPBE-D3(BJ)": -11.3, "ωB97M-V in C-PCM": -11.1}, "log10_of_the_dilute_rate_constant_from_the_separate_reactants_by_ωB97M-V_L_per_mol_s": -8.2}, {"celsius": 80, "barrier_by_ωB97M-V_kJ_per_mol": 128.7, "log10_of_the_rate_per_second_with_1_mol_per_L_of_etchant": {"ωB97M-V": -6.2, "PBE0-D3(BJ)": -1.9, "r²SCAN-D4": 2.8, "LC-ωPBE-D3(BJ)": -8.8, "ωB97M-V in C-PCM": -8.7}}], "net_reaction": {"about": "That bond's reaction with the neutral reagent, between separate molecules in the continuum with no explicit water, each at 1 mol/L but for water, which is pure. The path's own products may differ from these, as by taking up water. Against eight measured equilibria, ωB97M-V's net reactions are 28 kJ/mol (109%) too favourable for the four in which HF replaces a borate's OH, and 6 (47%) off on average for the rest.", "smiles": "CC(=O)OO + [SiH3][GeH]([SiH3])[GeH3] >> CC(=O)O + [OH][Ge]([SiH3])([SiH3])[GeH3]", "free_energy_at_25_C_kJ_per_mol": {"ωB97M-V": -347.2, "PBE0-D3(BJ)": -340.3, "r²SCAN-D4": -334.6, "LC-ωPBE-D3(BJ)": -348.1, "CCSD(T)": -353.4, "ωB97M-V in C-PCM": -338.3}, "energy_without_thermal_terms_by_ωB97M-V_kJ_per_mol": -353.8}, "starts_in_the_search": 8387, "doubts": ["Some of these results are doubtful; see the notes after them."], "series": ["Ge–H, with SiH₃ or GeH₃ on the centre, in which what changes is the number of GeH₃ groups on the centre", "Ge(GeH₃)(SiH₃)₂–H with each etchant"], "structures_ang": {"the separate cluster": ["Si 0.939 -1.906 0.818", "Ge -0.486 -0.023 0.448", "Si 0.721 2.012 0.784", "Ge -1.411 -0.095 -1.809", "H 0.193 -3.178 0.631", "H 1.500 -1.887 2.195", "H 2.068 -1.877 -0.148", "H -1.654 -0.079 1.461", "H 1.845 2.096 -0.185", "H -0.163 3.190 0.580", "H 1.283 2.078 2.159", "H -2.207 -1.397 -2.033", "H -0.274 -0.036 -2.849", "H -2.354 1.102 -2.052"], "the reactants' complex": ["Si -1.297 2.659 -2.269", "Ge -1.117 0.663 -0.968", "Si -1.720 1.096 1.302", "Ge -2.550 -1.081 -1.899", "H 0.343 0.176 -1.040", "O 2.997 -1.367 0.521", "O 2.968 -0.029 0.018", "C 2.313 0.832 0.827", "C 2.370 2.223 0.275", "O 1.770 0.505 1.862", "O -0.624 -3.059 0.926", "O 0.846 -1.910 2.917", "O 1.222 -2.564 -0.983", "H -0.417 3.729 -1.726", "H -2.699 3.153 -2.250", "H -0.909 2.407 -3.682", "H -1.517 -0.106 2.150", "H -0.938 2.225 1.868", "H -3.161 1.462 1.352", "H -3.852 -0.468 -2.456", "H -1.833 -1.826 -3.044", "H -2.939 -2.113 -0.818", "H 2.317 -1.827 -0.080", "H 2.967 2.841 0.965", "H 1.347 2.627 0.251", "H 2.814 2.253 -0.727", "H 1.241 -1.105 2.516", "H -0.166 -2.621 1.688", "H 0.311 -1.582 3.655", "H -1.423 -2.533 0.768", "H 0.848 -1.901 -1.584", "H 0.490 -2.758 -0.336"], "saddle 1": ["Si -1.123 -3.746 0.270", "Ge -1.656 -1.431 -0.021", "Si -3.113 -0.971 -1.859", "Ge -2.341 -0.316 2.040", "H -0.221 -0.788 -0.479", "O 0.682 0.083 -1.130", "O 1.877 1.075 -1.871", "C 3.022 1.015 -1.243", "C 4.107 1.794 -1.955", "O 3.235 0.399 -0.200", "O 1.645 -0.107 1.989", "O -0.670 2.201 -0.360", "O 0.400 2.330 2.131", "H -0.611 -4.320 -1.001", "H -2.342 -4.489 0.682", "H -0.086 -3.895 1.323", "H -2.568 -1.558 -3.110", "H -4.457 -1.549 -1.600", "H -3.245 0.499 -2.030", "H -3.600 -1.026 2.581", "H -1.227 -0.397 3.100", "H -2.682 1.159 1.759", "H 0.132 0.898 -0.862", "H 3.719 2.385 -2.793", "H 4.849 1.071 -2.330", "H 4.602 2.449 -1.223", "H 2.128 -0.002 1.136", "H 0.936 -0.740 1.798", "H -1.605 1.959 -0.267", "H -0.340 2.304 0.572", "H 0.845 1.444 2.146", "H -0.292 2.272 2.808"], "the products' complex": ["Si -3.653 -0.839 -0.366", "Ge -1.511 -1.007 0.704", "Si -1.291 0.253 2.738", "Ge -0.634 -3.282 0.836", "H 1.151 -0.084 0.079", "O -0.313 -0.205 -0.479", "O 1.759 2.105 0.831", "C 2.457 1.096 0.938", "C 3.793 1.088 1.623", "O 2.092 -0.084 0.474", "O 0.451 1.859 -3.518", "O -0.387 2.439 -0.934", "O 0.169 -0.856 -3.062", "H -4.014 0.589 -0.566", "H -4.687 -1.491 0.478", "H -3.600 -1.515 -1.688", "H 0.106 0.159 3.232", "H -1.623 1.679 2.488", "H -2.213 -0.289 3.769", "H -0.639 -3.919 -0.567", "H 0.810 -3.252 1.373", "H -1.510 -4.127 1.780", "H -0.516 0.756 -0.643", "H 4.120 2.110 1.844", "H 4.536 0.572 0.998", "H 3.701 0.519 2.563", "H 1.385 2.032 -3.710", "H 0.382 0.875 -3.443", "H 0.401 2.434 -0.349", "H -0.033 2.347 -1.850", "H -0.631 -1.224 -3.468", "H -0.060 -0.734 -2.106"]}, "notes_on_the_results": {"doubts": ["The structures' own method gives a barrier 37 kJ/mol lower, so ωB97M-V's own saddle may lie elsewhere."]}, "run_times": ["search by a learned potential (OrbMol-v2) plus a model of solvation (32 atoms): 590 s on 32 vCPUs (AMD EPYC).", "convergence of saddles, with the descents to their ends, by B3LYP-D4 in C-PCM water, in PySCF (32 atoms): 1,654 s on 16 vCPUs (AMD EPYC).", "relaxation of the lowest candidates by B3LYP-D4 in C-PCM water, in PySCF, 2 runs (32 atoms): 549 to 628 s each on 16 vCPUs (AMD EPYC).", "vibrations by B3LYP-D4 in C-PCM water, in PySCF, 3 runs (32 atoms): 1,192 to 1,381 s each on 32 vCPUs (AMD EPYC, Intel Xeon).", "search by a learned potential (OrbMol-v2) plus a model of solvation, 3 runs (14 to 18 atoms): 28 to 634 s each on 16 vCPUs (AMD EPYC).", "relaxation of the lowest candidates by B3LYP-D4 in C-PCM water, in PySCF, 4 runs (8 to 18 atoms): 30 to 246 s each on 4 vCPUs (AMD EPYC).", "vibrations by B3LYP-D4 in C-PCM water, in PySCF, 3 runs (14 to 18 atoms): 140 to 214 s each on 16 vCPUs (AMD EPYC, Intel Xeon).", "search by a learned potential (OrbMol-v2) plus a model of solvation, 2 runs (8 to 9 atoms): 22 to 279 s each on 4 vCPUs (AMD EPYC).", "vibrations by B3LYP-D4 in C-PCM water, in PySCF, 2 runs (8 to 9 atoms): 50 to 58 s each on 4 vCPUs (AMD EPYC).", "relaxation of the lowest candidates by B3LYP-D4 in C-PCM water, in PySCF (15 atoms): 137 s on 8 vCPUs (AMD EPYC).", "def2-TZVPD single points in PySCF, in four functionals in SMD water, and in ωB97M-V also in C-PCM and a vacuum, 3 runs (32 atoms): 819 to 1,056 s each on 8 vCPUs (AMD EPYC).", "def2-TZVPD single points in PySCF, in four functionals in SMD water, and in ωB97M-V also in C-PCM and a vacuum, 5 runs (8 to 18 atoms): 44 to 325 s each on 4 vCPUs (AMD EPYC)."]}